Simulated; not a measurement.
{"property": "how strain changes a point defect's energies", "host": "fluorite-type CoSi2", "formula": "CoSi2", "defect": "Mg on a site of Co", "symbol": "Mg_Co", "method": "Plane-wave PAW DFT, in a supercell of 96 sites with 6×6×6 k-points, Methfessel–Paxton smearing of 0.2 eV and the defect's own symmetry, at 0 K and without vibrations, dispersion or spin–orbit coupling. It started on that site and was rattled and relaxed, and no other site was searched. PBEsol relaxed the atoms to 0.005 eV/Å without strain, and to 0.01 at each strain of the series. r²SCAN and RPBE each moved the atoms again, without strain. Each method has its own lattice and elastic constants, and its cutoff's middle is 390 eV in PBEsol, 570 eV in r²SCAN and 390 eV in RPBE. Each relaxed cell was searched for lower electronic states of that symmetry. A strained one starts from the unstrained structure and magnetic order, so another form may come lower under strain. Dipoles come from the stress less the perfect supercell's, averaged over the defect's own symmetry.", "known_error": "On about 4×4×4 k-points the main method (PBEsol, or RPBE in Fe, Co and Ni) missed 63 measured volumes of solutes and vacancies in elemental metals by just over 25% of their mean size on average, with every clear sign right, which narrowly fails a mark that was set beforehand. It was worst in iron and for both vacancies that were checked, whose contractions came out about twice the measured ones. No compound was checked. The series' departures from straight lines depend on the k-mesh, and are unsure.", "definitions": "Strain and stress are positive in tension. The conventional cell's a lies along x and its b in the plane of x and y, and tensors are listed as xx, yy, zz, yz, xz and xy. The elastic dipole is minus the formation energy's slope in the strain, with the atoms' chemical potentials fixed. The relaxation volume is that energy's slope in the pressure, where 1 Å³ is 6.24 meV/GPa. It's the crystal's change of volume at a fixed number of sites. An atom's listed neighbours are only its nearest, and may leave out bonds that are over about a tenth longer. Under biaxial strain the crystal is a film on the named plane with a free face, and under uniaxial stress a bar along the named direction with free sides, both by linear elasticity.", "notes": [], "host_crystal": {"space_group": "Fm-3m", "a_b_c_Å": {"PBEsol": [5.312, 5.312, 5.312], "r²SCAN": [5.315, 5.315, 5.315], "RPBE": [5.391, 5.391, 5.391]}, "volume_per_atom_Å3": {"PBEsol": 12.49, "r²SCAN": 12.51, "RPBE": 13.05}, "bulk_modulus_GPa": {"PBEsol": 194, "r²SCAN": 197, "RPBE": 171}, "elastic_constants_in_PBEsol_GPa": {"C11": 263, "C12": 160, "C44": 96}}, "structure_in_PBEsol": {"point_group_within_0.04_Å": "m-3m", "in_words": "One Mg has 8 Si at 2.54 Å, and lies on a site of Co, which in the perfect crystal has 8 neighbours at a mean 2.30 Å.", "nearest_atoms_Å": ["Mg 0.00 0.00 0.00", "Si 1.47 1.47 1.47", "Si -1.47 -1.47 -1.47", "Si 1.47 1.47 -1.47", "Si 1.47 -1.47 1.47", "Si -1.47 1.47 -1.47", "Si 1.47 -1.47 -1.47", "Si -1.47 -1.47 1.47", "Si -1.47 1.47 1.47"]}, "Bader_charges_and_volumes_in_PBEsol": "Mg +1.44 e and 5.4 Å³; the perfect host's Co -1.17 e and 13.5 Å³; the perfect host's Si +0.58 e and 12.0 Å³", "elastic_dipole_eV": {"PBEsol": [17.8, 17.8, 17.8, 0.0, 0.0, 0.0], "r²SCAN": [18.4, 18.4, 18.4, 0.0, 0.0, 0.0], "RPBE": [16.9, 16.9, 16.9, 0.0, 0.0, 0.0]}, "relaxation_volume_Å3": {"PBEsol": 14.6, "r²SCAN": 14.9, "RPBE": 15.8}, "slopes_of_the_formation_energy": {"meV_per_%_of_biaxial_strain": {"(0 0 1)": {"PBEsol": -138, "r²SCAN": -146, "RPBE": -126}}, "meV_per_%_of_strain_under_uniaxial_stress": {"[1 0 0]": {"PBEsol": -43, "r²SCAN": -46, "RPBE": -39}}}, "agreement_of_the_methods": "Each of the defect's volumes and slopes has 3 methods. Of the 3 that aren't close to zero, they agree on every sign, and their range is a median 14% of the largest size.", "series_in_PBEsol": {"hydrostatic_pressure": {"volume_change_%": [-1.5, 0.0, 1.5], "pressure_GPa": [3.02, 0.0, -2.81], "defect": {"change_in_formation_energy_meV": [266, 0, -266], "mean_distance_from_Mg_to_its_8_nearest_Si_Å": [2.516, 2.539, 2.561]}}, "biaxial_strain_on_(0 0 1)": {"strain_%": [-2.0, -1.0, 0.0, 1.0, 2.0], "stress_GPa": [-4.57, -2.27, 0.0, 2.28, 4.63], "volume_change_per_unit_strain": 0.78, "defect": {"change_in_formation_energy_meV": [132, 100, 0, -175, -412], "mean_distance_from_Mg_to_its_8_nearest_Si_Å": [2.525, 2.53, 2.539, 2.552, 2.566]}}, "uniaxial_stress_along_[1 0 0]": {"strain_%": [-1.0, 0.0, 1.0], "stress_GPa": [-1.47, 0.0, 1.36], "volume_change_per_unit_strain": 0.24, "defect": {"change_in_formation_energy_meV": [28, 0, -58], "mean_distance_from_Mg_to_its_8_nearest_Si_Å": [2.536, 2.539, 2.543]}}}, "run_times": ["PBEsol relaxation, in the DFT code (96 atoms): 54 s on 16 vCPUs (Intel Xeon).", "PBEsol relaxation and search for lower states of the perfect supercell, in the DFT code (96 atoms): 55 s on 16 vCPUs (AMD EPYC).", "PBEsol relaxation and search for lower states, in the DFT code (96 atoms): 429 s on 16 vCPUs (Intel Xeon).", "PBEsol relaxations and searches for lower states under strain of the perfect supercell, in the DFT code, 3 runs (96 atoms): 101 to 382 s each on 16 vCPUs (AMD EPYC).", "PBEsol relaxations and searches for lower states under strain, in the DFT code, 3 runs (96 atoms): 270 to 3,724 s each on 16 vCPUs (AMD EPYC, Intel Xeon).", "r²SCAN relaxation and search for lower states of the perfect supercell, in the DFT code (96 atoms): 144 s on 16 vCPUs (AMD EPYC).", "r²SCAN relaxation and search for lower states, in the DFT code (96 atoms): 462 s on 16 vCPUs (Intel Xeon).", "RPBE relaxation and search for lower states of the perfect supercell, in the DFT code (96 atoms): 84 s on 16 vCPUs (AMD EPYC).", "RPBE relaxation and search for lower states, in the DFT code (96 atoms): 154 s on 16 vCPUs (Intel Xeon)."]}